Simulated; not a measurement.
{"formula": "Tl3LaY2S6", "space_group": "C2/m", "property": "electric field gradients and quadrupole couplings", "method": {"name": "r²SCAN+rVV10", "program": "dft", "known_error": "In our tests on 74 crystals, 83 quadrupole couplings of various elements lay typically 10% from the measured ones, and within 25% four times in five, though small ones can be far off."}, "notes": ["The gradients are for atoms at rest. Vzz is the tensor's principal value of largest size. A coupling is the size of eQVzz/h, for the isotope's tabulated quadrupole moment Q (Stone, IAEA, INDC(NDS)-0833, 2021). A site's number counts its element's sites in the structure's order.", "Spin–orbit coupling is left out, which can move the gradients at and beside Tl. In our tests it moved some heavy elements' by next to nothing, and Bi's in Bi₂Se₃ by over half.", "We haven't compared a gradient at Tl1 and Tl2 with measurement, so the known error doesn't cover it.", "The remaining notes are on the crystal's structure and ground state.", "The gap in r²SCAN+rVV10 is typically 20 to 30% too narrow, by our tests.", "With spin–orbit coupling a gap in r²SCAN+rVV10 is usually too narrow, so it needn't be nearer the real one than the gap without."], "caution": "Some of these results are doubtful; see the notes after them.", "structure": {"cell": {"a": 7.073, "b": 12.24, "c": 7.788, "beta": 107.58}, "sites": [["Tl", "2a", 0, 0, 0], ["Tl", "4g", 0, 0.3352, 0], ["La", "2d", 0, 0.5, 0.5], ["Y", "4h", 0, 0.1666, 0.5], ["S", "4i", 0.2205, 0, 0.7006], ["S", "8j", 0.2413, 0.3266, 0.7039]], "relaxed_in": "r²SCAN+rVV10", "starting_structure": "a calculated one from the Alexandria database"}, "values": {"sites": {"Tl1": {"Vzz_1e21_V_per_m2": -8.36, "asymmetry": 0.25}, "Tl2": {"Vzz_1e21_V_per_m2": -7.2, "asymmetry": 0.34}, "La": {"Vzz_1e21_V_per_m2": 6.3, "asymmetry": 0.22, "Vzz_axis": "at 61° to its shortest bond (to S)", "isotope": "139La", "quadrupole_coupling_size_MHz": 31.4, "highest_NQR_line_MHz": 6.69}, "Y": {"Vzz_1e21_V_per_m2": 1.61, "asymmetry": 0.19}, "S1": {"Vzz_1e21_V_per_m2": 1.0, "asymmetry": 0.97, "isotope": "33S", "quadrupole_coupling_size_MHz": 1.68, "highest_NQR_line_MHz": 0.962}, "S2": {"Vzz_1e21_V_per_m2": 1.2, "asymmetry": 0.72, "isotope": "33S", "quadrupole_coupling_size_MHz": 2.01, "highest_NQR_line_MHz": 1.09}}}, "ground_state": {"method": "r²SCAN+rVV10", "program": "dft", "energy_above_hull_meV_per_atom": 10, "magnetic_order": "none"}, "notes_on_the_results": {"notes": ["Where the asymmetry is near 1, Vzz's sign and axis say little."]}, "run_times": {"this_property": ["r²SCAN+rVV10 single point with electric field gradients (12 atoms, 135 k-points): 9 s on 16 vCPUs (Intel Xeon)."]}}